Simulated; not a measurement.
{"formula": "BAs", "crystal": "BAs", "space_group": "F-43m", "property": "how much a point defect lowers the lattice thermal conductivity", "of": {"defect": "Zr on B's site", "site": "4a (0, 0, 0)", "charge": 1, "unpaired_electrons": 0, "guest's_distance_from_that_site_in_r²SCAN_Å": 0.99, "masses_amu": {"Zr": 91.2, "B": 10.8}, "1e20_per_cm3_as_percent_of_the_atoms": 0.14}, "series": ["Defects on B's site in BAs, at a charge of +1, as scatterers of heat", "Zr on B's site in BAs, at each charge, as a scatterer of heat", "Zr on B's site in different crystals, at a charge of +1, as a scatterer of heat"], "method": {"programs": "VASP 6.6.1 for the forces, phono3py 4.13 for three-phonon scattering and the Boltzmann equation, FourPhonon 1.3 for four-phonon scattering, and our own scripts for the sum over the three lowest branches, isotope scattering (by Tamura's formula), relaxations, force constants and T-matrix", "steps": ["The defect's spin and starting structure were taken from a separate search of ours in VASP, among several structures.", "It was relaxed in r²SCAN in supercells of 64 and 216 sites, and from r²SCAN's structure in HSE06 and in PBEsol in 64, each at that method's own lattice constants, in a uniform background charge. Since one k-point can distort a defect in the small supercell, r²SCAN relaxed it there with 4 symmetric ones, and the force that one alone then leaves was taken out of the other two methods' relaxations. Its distances and stretching constants are given for the large supercell in r²SCAN, and for the small one in the other two.", "In each of those, force constants were calculated for the guest and its first neighbours, and for any far-moved or spin-bearing atoms and their neighbours, by moves of ±0.02 Å, with symmetry used for equivalent atoms. In r²SCAN's small supercell that was done for the nearest 20 atoms, out to about the second neighbours, and every method takes the outer ones' part from there. HSE06 and PBEsol take the change from the small supercell to the large one from r²SCAN. Further out, to about 9 Å, the change in the force constants comes from the defect's strain and the pure crystal's third-order constants.", "Each phonon's rate of scattering is the T-matrix's, which holds to all orders for one defect in an endless crystal (after Mingo and others, 2010). It's averaged over the defect's orientations, multiplied by the concentration, and added to the phonon's other rates. A rate that is given for a frequency is a weighted mean over the phonons within about 12% of it, each scaled to it as the fourth power (or within about 20% and as the square, for the pure crystal's). So near a sharp resonance it can be far from the rate at that very frequency. Mass and bonds interfere, so their separate parts don't add up to the whole. A resonance here is a frequency at which one scattering channel's phase shift rises through an odd multiple of π/2, where that channel scatters as strongly as it can. It may be sharp or very broad, and is counted only if the shift goes on by at least 0.1π before it falls back. The shifts are found with the crystal's spectrum smoothed over about 0.2% of its highest frequency, so a resonance that needs a sharper feature of that spectrum, such as a flat band's edge, isn't counted. In 200 tests on coarser grids of frequencies and wavevectors, 96% gave the same result within 3%. In the others the lowest resonance moved by up to 60%, or was found on only one grid.", "The pure crystal was relaxed in each method, at 0 K and with no thermal expansion. HSE06's was relaxed in r²SCAN with the hybrid's change in the forces and stress added, as found in a supercell of 64 atoms.", "Its harmonic force constants come from moving each atom by ±0.02 Å, in r²SCAN in a supercell of 216 atoms. HSE06's and PBEsol's are those, plus the method's own difference from r²SCAN in 64 atoms. Each supercell has one k-point, away from Γ, and a cutoff of 420 eV. The dipoles' long-range part has VASP's Born charges in PBEsol, and the electronic permittivity in r²SCAN from our DFT code.", "Its third- and fourth-order constants were fitted to the forces in small, randomly shaken supercells, in r²SCAN and in PBEsol. HSE06 has no fit of its own. It takes r²SCAN's, with the third order multiplied by 1.04, the ratio of the two methods' cubic forces in one shaken supercell.", "The conductivity is the lattice's alone, with three-phonon, four-phonon and natural isotope scattering, and is a mean over directions unless one is named. Relaxation times were summed over a mesh of 29,791 wavevectors, except in the three lowest branches, which our own script summed over 6,000 distinct ones that crowd towards Γ. There the three- and four-phonon rates are interpolated, with the three-phonon ones near Γ calculated on meshes two and four times as fine. For longer waves than were calculated, both are taken to fall as the square of the frequency. What the full solution of the Boltzmann equation adds to the relaxation times' result was taken from a mesh of 9,261 wavevectors, and the tunnelling between branches was added."], "known_error": "This method missed our pass mark against measurements at 300 K. For 11 impurities that give few free carriers, r²SCAN's added thermal resistivity is typically off by a factor of 1.6, either way, where the mark was 1.5. The worst three are off by 2.5 to 3, and the conductivity itself typically by 22%. Of 21 pairs of their samples that differ clearly, 15 are in the right order. A twelfth impurity gave no result. It's much worse for dopants that give free carriers. For five in Si, 3C-SiC and GaN, the measured added resistivity is typically four times r²SCAN's, and can be far more, probably because the carriers' own scattering is left out. So these values aren't those of a crystal with that many free carriers. The change in the force constants is cut off beyond the nearest atoms, in every method alike. Against r²SCAN's own forces for a frozen sound wave, on ten dopants, that put the bonds' part of the scattering off by about 10% in the middle of the acoustic band, and by a typical factor of 1.5 (2.7 at worst) at the lowest frequencies tested, either way. Against published calculations of 12 defects, r²SCAN's added resistivity is within 40% for nine. For three shallow dopants it's about two to four times smaller than theirs, which we haven't explained."}, "results": {"r²SCAN": {"mean_conductivity_at_300_K_without_free_carriers_W_per_m_K": {"pure": 1450, "1e17 per cm³": 1390, "1e18 per cm³": 1040, "1e19 per cm³": 364, "1e20 per cm³": 92.3, "1e21 per cm³": 29.2}, "defects_per_cm3_that_lower_it_by": {"a tenth": 2.7e+17, "half": 2.8e+18}, "with_1e20_defects_per_cm3": {"fall_at_300_K_percent": 94, "added_thermal_resistivity_at_300_K_m_K_per_kW": 10, "conductivity_at_300_K_with_part_of_the_scattering_W_per_m_K": {"the change of mass alone": 172, "the change of the bonds alone": 106}, "other_conductivities_W_per_m_K": {"at 200 K": {"pure": 2620, "with_defects": 126}, "at 400 K": {"pure": 882, "with_defects": 77.1}, "at 600 K": {"pure": 435, "with_defects": 62.1}, "with boundaries that limit free paths to 20 nm, at 300 K": {"pure": 24.7, "with_defects": 15.2}, "with boundaries that limit free paths to 100 nm, at 300 K": {"pure": 111, "with_defects": 31.6}, "with boundaries that limit free paths to 1000 nm, at 300 K": {"pure": 617, "with_defects": 50.9}}, "below_which_half_of_the_heat_is_carried_by_relaxation_times_at_300_K": {"frequency_THz": {"pure": 5.7}, "free_path_nm": {"pure": 870}}, "mean_scattering_rates_of_phonons_at_300_K_per_ns": {"1.5 THz": {"by_the_defects": 1.1, "by_their_mass_alone": 0.31, "by_their_bonds_alone": 0.72, "in_the_pure_crystal": 3.8}, "2 THz": {"by_the_defects": 4.5, "by_their_mass_alone": 1.2, "by_their_bonds_alone": 2.5, "in_the_pure_crystal": 7.9}, "3 THz": {"by_the_defects": 110, "by_their_mass_alone": 13, "by_their_bonds_alone": 20, "in_the_pure_crystal": 8.1}, "4 THz": {"by_the_defects": 150, "by_their_mass_alone": 84, "by_their_bonds_alone": 150, "in_the_pure_crystal": 4.7}, "6 THz": {"by_the_defects": 95, "by_their_mass_alone": 30, "by_their_bonds_alone": 91, "in_the_pure_crystal": 3.8}, "8 THz": {"by_the_defects": 98, "by_their_mass_alone": 30, "by_their_bonds_alone": 90, "in_the_pure_crystal": 9.2}}}, "lowest_resonance": {"frequency_THz": 3.3}, "the_guest's_neighbours": [{"to": "3 As", "distance_Å": 2.43, "stretching_constant_eV_per_Å2": 15.6}, {"to": "3 B", "distance_Å": 2.68, "stretching_constant_eV_per_Å2": 1.7}, {"to": "1 As", "distance_Å": 2.88, "stretching_constant_eV_per_Å2": 2.9}], "B's_neighbours_in_the_pure_crystal": [{"to": "4 As", "distance_Å": 2.07, "stretching_constant_eV_per_Å2": 8.2}], "principal_stiffnesses_against_moving_that_atom_alone_eV_per_Å2": {"Zr": [7.6, 25.9, 25.9], "B in the pure crystal": [16.8, 16.8, 16.8]}}, "HSE06": {"mean_conductivity_at_300_K_without_free_carriers_W_per_m_K": {"pure": 1620, "1e17 per cm³": 1550, "1e18 per cm³": 1140, "1e19 per cm³": 383, "1e20 per cm³": 96.5, "1e21 per cm³": 30.2}, "defects_per_cm3_that_lower_it_by": {"a tenth": 2.5e+17, "half": 2.6e+18}, "with_1e20_defects_per_cm3": {"fall_at_300_K_percent": 94, "added_thermal_resistivity_at_300_K_m_K_per_kW": 9.7, "conductivity_at_300_K_with_part_of_the_scattering_W_per_m_K": {"the change of mass alone": 186, "the change of the bonds alone": 111}, "other_conductivities_W_per_m_K": {"at 200 K": {"pure": 2810, "with_defects": 133}, "at 400 K": {"pure": 1010, "with_defects": 80.3}, "at 600 K": {"pure": 505, "with_defects": 64.8}, "with boundaries that limit free paths to 20 nm, at 300 K": {"pure": 25.3, "with_defects": 15.5}, "with boundaries that limit free paths to 100 nm, at 300 K": {"pure": 114, "with_defects": 32.3}, "with boundaries that limit free paths to 1000 nm, at 300 K": {"pure": 657, "with_defects": 52.5}}, "below_which_half_of_the_heat_is_carried_by_relaxation_times_at_300_K": {"frequency_THz": {"pure": 5.8}, "free_path_nm": {"pure": 960}}, "mean_scattering_rates_of_phonons_at_300_K_per_ns": {"1.5 THz": {"by_the_defects": 1.1, "by_their_mass_alone": 0.29, "by_their_bonds_alone": 0.71, "in_the_pure_crystal": 3.2}, "2 THz": {"by_the_defects": 4.4, "by_their_mass_alone": 1.1, "by_their_bonds_alone": 2.5, "in_the_pure_crystal": 6.8}, "3 THz": {"by_the_defects": 100, "by_their_mass_alone": 12, "by_their_bonds_alone": 20, "in_the_pure_crystal": 7.6}, "4 THz": {"by_the_defects": 160, "by_their_mass_alone": 81, "by_their_bonds_alone": 160, "in_the_pure_crystal": 4.7}, "6 THz": {"by_the_defects": 98, "by_their_mass_alone": 31, "by_their_bonds_alone": 93, "in_the_pure_crystal": 3.5}, "8 THz": {"by_the_defects": 99, "by_their_mass_alone": 27, "by_their_bonds_alone": 89, "in_the_pure_crystal": 8.4}}}, "lowest_resonance": {"frequency_THz": 3.4}, "the_guest's_neighbours": [{"to": "3 As", "distance_Å": 2.42, "stretching_constant_eV_per_Å2": 16.4}, {"to": "3 B", "distance_Å": 2.65, "stretching_constant_eV_per_Å2": 2.0}, {"to": "1 As", "distance_Å": 2.89, "stretching_constant_eV_per_Å2": 2.9}], "B's_neighbours_in_the_pure_crystal": [{"to": "4 As", "distance_Å": 2.06, "stretching_constant_eV_per_Å2": 8.9}], "principal_stiffnesses_against_moving_that_atom_alone_eV_per_Å2": {"Zr": [8.0, 26.4, 26.4], "B in the pure crystal": [17.8, 17.8, 17.8]}}, "PBEsol": {"mean_conductivity_at_300_K_without_free_carriers_W_per_m_K": {"pure": 1250, "1e17 per cm³": 1210, "1e18 per cm³": 946, "1e19 per cm³": 353, "1e20 per cm³": 91.7, "1e21 per cm³": 28.5}, "defects_per_cm3_that_lower_it_by": {"a tenth": 3.3e+17, "half": 3.4e+18}, "with_1e20_defects_per_cm3": {"fall_at_300_K_percent": 93, "added_thermal_resistivity_at_300_K_m_K_per_kW": 10, "conductivity_at_300_K_with_part_of_the_scattering_W_per_m_K": {"the change of mass alone": 178, "the change of the bonds alone": 105}, "other_conductivities_W_per_m_K": {"at 200 K": {"pure": 2250, "with_defects": 126}, "at 400 K": {"pure": 770, "with_defects": 76.3}, "at 600 K": {"pure": 382, "with_defects": 61.0}, "with boundaries that limit free paths to 20 nm, at 300 K": {"pure": 24.3, "with_defects": 14.9}, "with boundaries that limit free paths to 100 nm, at 300 K": {"pure": 108, "with_defects": 30.9}, "with boundaries that limit free paths to 1000 nm, at 300 K": {"pure": 569, "with_defects": 49.7}}, "below_which_half_of_the_heat_is_carried_by_relaxation_times_at_300_K": {"frequency_THz": {"pure": 5.4}, "free_path_nm": {"pure": 840}}, "mean_scattering_rates_of_phonons_at_300_K_per_ns": {"1.5 THz": {"by_the_defects": 1.4, "by_their_mass_alone": 0.35, "by_their_bonds_alone": 0.88, "in_the_pure_crystal": 3.5}, "2 THz": {"by_the_defects": 5.7, "by_their_mass_alone": 1.4, "by_their_bonds_alone": 3.2, "in_the_pure_crystal": 7.3}, "3 THz": {"by_the_defects": 180, "by_their_mass_alone": 16, "by_their_bonds_alone": 33, "in_the_pure_crystal": 6.9}, "4 THz": {"by_the_defects": 150, "by_their_mass_alone": 76, "by_their_bonds_alone": 140, "in_the_pure_crystal": 4.9}, "6 THz": {"by_the_defects": 88, "by_their_mass_alone": 25, "by_their_bonds_alone": 84, "in_the_pure_crystal": 4.0}, "8 THz": {"by_the_defects": 94, "by_their_mass_alone": 22, "by_their_bonds_alone": 85, "in_the_pure_crystal": 11}}}, "lowest_resonance": {"frequency_THz": 3.1}, "the_guest's_neighbours": [{"to": "3 As", "distance_Å": 2.43, "stretching_constant_eV_per_Å2": 15.1}, {"to": "3 B", "distance_Å": 2.63, "stretching_constant_eV_per_Å2": 2.1}, {"to": "1 As", "distance_Å": 2.9, "stretching_constant_eV_per_Å2": 2.4}], "B's_neighbours_in_the_pure_crystal": [{"to": "4 As", "distance_Å": 2.07, "stretching_constant_eV_per_Å2": 8.4}], "principal_stiffnesses_against_moving_that_atom_alone_eV_per_Å2": {"Zr": [7.5, 24.5, 24.5], "B in the pure crystal": [16.6, 16.6, 16.6]}}}, "agreement": "At 300 K, 1e20 of these defects per cm³ lower the mean conductivity by 94% in r²SCAN, 94% in HSE06 and 93% in PBEsol. So the methods agree closely on the added resistivity, whose largest value is 1.04 times the smallest. Beside that of the B that it replaces, the guest's mean stiffness is 18% higher in r²SCAN, 13% higher in HSE06 and 13% higher in PBEsol. In every method the change of the bonds alone scatters more than that of mass. The lowest resonance is at 3.3 THz in r²SCAN, 3.4 THz in HSE06 and 3.1 THz in PBEsol.", "structure": {"host": {"cell_in_Å": {"r²SCAN": {"a": 4.787}, "HSE06": {"a": 4.768}, "PBEsol": {"a": 4.778}}, "sites_in_r²SCAN": [["B", "4a", 0.0, 0.0, 0.0], ["As", "4c", 0.25, 0.25, 0.25]], "starting_structure": "a measured one from the Crystallography Open Database"}, "the_guest's_place_in_r²SCAN_as_fractions_of_the_cell": [0.881, 0.121, 0.119], "nearby_atoms_in_r²SCAN_in_Å_from_the_guest_with_x_along_a_and_y_in_the_plane_of_a_and_b": [["Zr", 0.0, 0.0, 0.0], ["As", 2.15, 0.8, 0.8], ["As", -0.8, -2.15, 0.8], ["As", -0.8, 0.8, -2.15], ["B", -1.85, 1.84, -0.63], ["B", 0.63, 1.84, 1.85], ["B", -1.85, -0.64, 1.85], ["As", 1.66, -1.67, -1.66], ["As", -3.03, 0.59, 0.6], ["As", -0.6, 3.02, 0.6], ["As", -0.6, 0.59, 3.03], ["B", 3.09, 1.91, -0.6], ["B", -1.92, -0.61, -3.08], ["B", 0.6, 1.91, -3.09], ["B", 3.08, -0.61, 1.92], ["B", -1.92, -3.09, -0.6], ["B", 0.6, -3.09, 1.92]]}, "notes": {"on all the methods": ["These values are for this defect alone, spread at random, with no clusters or precipitates. The higher concentrations may be far more than the crystal can dissolve.", "A charged defect comes with free carriers or with other defects that balance its charge, and their own scattering is left out, as is any heat that carriers conduct. For a shallow dopant, the free carriers can scatter more than the dopant does.", "In r²SCAN the guest has moved 1.0 Å off the site of the B that it replaces, so it isn't a plain substitution.", "Spin–orbit coupling is left out.", "In r²SCAN, the added resistivity at 1e20 per cm³ changes by 5.9% without the finest mesh of wavevectors, by relaxation times, and by 0.4% if the second neighbours' own force constants come from the strain alone.", "In the small supercell, one k-point leaves a force of up to 0.28 eV/Å in r²SCAN on the structure that was relaxed with several. So the defect feels its periodic images strongly there, and the other methods' differences from r²SCAN are less sure.", "The pure crystal's own force constants and scattering rates were calculated once beforehand, in 80 core-hours, which the runs below leave out.", "VASP prints its BRMIX warning once in a charged cell's first, rough run, since that starts from neutral atoms' density. That one is harmless."]}, "run_times": ["r²SCAN relaxation in VASP, 2 runs (64 to 216 atoms): 231 to 508 s each on 32 vCPUs (AMD EPYC).", "r²SCAN relaxation in VASP (64 atoms): 42 s on 16 vCPUs (AMD EPYC).", "r²SCAN force constants in VASP (64 atoms): 1,043 s on 16 vCPUs (AMD EPYC).", "the change in the force constants, and the supercell's stability, 4 runs: 1 to 2 s each on 4 vCPUs (AMD EPYC, Intel Xeon).", "r²SCAN force constants in VASP, 3 runs (216 atoms): 645 to 1,426 s each on 32 vCPUs (AMD EPYC, Intel Xeon).", "the T-matrix, and the Boltzmann equation in phono3py, 3 runs: 285 to 348 s each on 16 vCPUs (Intel Xeon).", "the scattering's phase shifts, for any resonances, 3 runs: 81 to 95 s each on 16 vCPUs (Intel Xeon).", "HSE06 relaxation in VASP (64 atoms): 465 s on 16 vCPUs (AMD EPYC).", "HSE06 force constants in VASP (64 atoms): 1,837 s on 16 vCPUs (AMD EPYC).", "PBEsol relaxation in VASP (64 atoms): 64 s on 16 vCPUs (Intel Xeon).", "PBEsol force constants in VASP (64 atoms): 262 s on 16 vCPUs (Intel Xeon)."]}